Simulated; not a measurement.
{"formula": "RhIrZn4Si2", "space_group": "P-6m2", "property": "electric field gradients and quadrupole couplings", "method": {"name": "r²SCAN", "program": "dft", "known_error": "These runs use's own PAW data, which differ from the ground state's."}, "notes": ["The gradients are for atoms at rest. Vzz is the tensor's principal value of largest size. A coupling is the size of eQVzz/h, for the isotope's tabulated quadrupole moment Q (Stone, IAEA, INDC(NDS)-0833, 2021). A site's number counts its element's sites in the structure's order.", "Spin–orbit coupling is left out, which can move the gradients at and beside Ir. In our tests it moved some heavy elements' by next to nothing, and Bi's in Bi₂Se₃ by over half."], "caution": "Some of these results are doubtful; see the notes after them.", "values": {"sites": {"Rh": {"Vzz_1e21_V_per_m2": -2.11, "asymmetry": 0.0}, "Ir": {"Vzz_1e21_V_per_m2": -0.93, "asymmetry": 0.0, "Vzz_axis": "along c", "isotope": "191Ir", "quadrupole_coupling_size_MHz": 18.4, "highest_NQR_line_MHz": 9.18}, "Zn1": {"Vzz_1e21_V_per_m2": -2.18, "asymmetry": 0.0, "isotope": "67Zn", "quadrupole_coupling_size_MHz": 6.43, "highest_NQR_line_MHz": 1.93}, "Zn2": {"Vzz_1e21_V_per_m2": -2.29, "asymmetry": 0.0, "isotope": "67Zn", "quadrupole_coupling_size_MHz": 6.75, "highest_NQR_line_MHz": 2.03}, "Si1": {"Vzz_1e21_V_per_m2": 7.85, "asymmetry": 0.0}, "Si2": {"Vzz_1e21_V_per_m2": 8.8, "asymmetry": 0.0}}}, "structure": {"cell": {"a": 4.039, "c": 8.243}, "sites": [["Rh", "1a", 0, 0, 0], ["Ir", "1d", "1/3", "2/3", 0.5], ["Zn", "2g", 0, 0, 0.3216], ["Zn", "2h", "1/3", "2/3", 0.1747], ["Si", "1e", "2/3", "1/3", 0], ["Si", "1f", "2/3", "1/3", 0.5]], "relaxed_in": "r²SCAN", "starting_structure": "a calculated one from the Open Quantum Materials Database"}, "ground_state": {"method": "r²SCAN", "program": "dft", "energy_above_hull_meV_per_atom": 2, "magnetic_order": "none"}, "notes_on_the_results": {"notes": ["At Ir, a coarser mesh of k-points changes the gradient by 7%.", "By Löwdin's projections in the DFT code, Ir's d orbitals hold 8.38 electrons, and dxy + dx²−y² − (dxz + dyz)/2 − dz² is −0.08, with z along the axis of Vzz. These counts move charge from anions to cations, so they compare only between sites with like neighbours, and to about 0.03 electron. A positive imbalance makes Vzz more positive, but uneven p orbitals, which aren't counted, often outweigh it.", "The gradient at Ir is less sure than the known error says.", "At Rh, Zn1, Zn2, Si1 and Si2, a coarser mesh of k-points may change the gradient by up to a quarter, or by 0.04 × 10²¹ V/m² where it is small."]}, "run_times": {"this_property": ["r²SCAN single point with electric field gradients (8 atoms, 4,000 k-points): 1.7 min on 4 vCPUs (Intel Xeon).", "r²SCAN single point with electric field gradients on a coarser k-mesh as a check (8 atoms, 2,048 k-points): 32 s on 4 vCPUs (Intel Xeon).", "r²SCAN single point (8 atoms, 864 k-points): 22 s on 4 vCPUs (AMD EPYC).", "Together these used 10 vCPU-minutes."]}}